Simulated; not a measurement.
{"material": "amorphous Sn₀.₇La₀.₃O₁.₈₅ on GaN", "family": "amorphous insulators on GaN and silicon carbide", "design": {"channel": "GaN", "host": "Sn", "guest": "La", "share": 0.3, "nitrogen": 0}, "what": "one periodic stack of amorphous Sn₀.₇La₀.₃O₁.₈₅ and GaN(0001), with two interfaces", "formula": "Ga120La12Sn28H18N120O83", "method": "Quenched from the melt with the learned potential PET-MAD, and partly relaxed in r²SCAN with the channel's inner planes held. The barriers use this stack's line-up, HSE06 edges for the channel, and dielectric-dependent PBE0 edges for the vibrating glass. The channel is two mirrored halves, whose backs are capped with hydrogen and face each other across a gap.", "check_against_measurements": {"summary": "Barriers for holes were compared with 18 photoemission values from three groups, mostly of simple oxides on GaN. A change of insulator within one group's values was 0.63 eV off, against 1.03 eV for predicting no change, but among the metal oxides alone it was hardly better than predicting no change. Barriers for electrons failed the same check (1.6 eV off, no better than no change), and oxynitrides, the interface's own dipole and the other properties are unchecked.", "properties": {"barrier for holes": {"bar": "missed, with an error in a change of 0.63 eV, where 0.5 was allowed and predicting no change gives 1.03", "least_change_taken_as_resolved": "0.65 eV"}}, "failed": {"barrier for electrons": "an error in a change of 1.63 eV, against a bar of 0.50 and 1.60 for predicting no change"}}, "known_limit": "Against 12 measured cases on GaN and SiC, ten of this method's conduction edges were within about 0.8 eV, as often high as low. MgO's was about 3 eV too low, and that of an oxide of Al and Ti 1.5 eV too high. So a change in the barrier for electrons between insulators was no better than predicting none.", "caveats": ["By our own rule, a cell is partly crystallised if its cations' strongest Bragg peak is over half a perfect crystal's. Glassy ones have 0.15 to 0.4 of it, and some lie between.", "The hybrid's gaps of these glasses can miss those of real films by about 2 eV either way. Silica's is 9.9 eV against a measured 8.9 (Afanas'ev and Stesmans, 2000), and MgO's barriers on GaN are 2.3 eV for holes and 0.1 for electrons, against a measured 1.2 and 2.8 (Supardan and colleagues, 2019)."], "quench_ps": 13.8, "partly_crystallised": false, "strongest_bragg_peak_of_the_cations": 0.211, "barriers_ev": {"electrons": -0.442, "holes": 1.13}, "r2scan_gap_at_one_k_point_ev": 2.293, "largest_force_left_ev_angstrom": 0.11, "structure_from_learned_potential": {"lattice_angstrom": [[9.567, 5.524, 0.0], [-9.567, 5.524, 0.0], [0.0, 0.0, 47.058]], "sites_fractional": [["Ga", 0.9983, 0.5031, 0.5972], ["Ga", 0.1579, 0.8284, 0.5965], ["Ga", 0.0005, 0.0043, 0.5977], ["Ga", 0.1669, 0.3362, 0.5957], ["Ga", 0.3336, 0.6702, 0.5968], ["Ga", 0.3362, 0.1709, 0.5979], ["Ga", 0.4999, 0.5015, 0.5954], ["Ga", 0.6681, 0.8382, 0.5945], ["Ga", 0.5036, 0.0053, 0.5948], ["Ga", 0.6677, 0.3385, 0.5932], ["Ga", 0.8321, 0.6694, 0.596], ["Ga", 0.8364, 0.173, 0.5955], ["N", 0.1672, 0.6675, 0.5826], ["N", 0.3306, 0.9996, 0.5843], ["N", 0.1677, 0.1679, 0.5834], ["N", 0.3329, 0.5032, 0.5826], ["N", 0.5011, 0.8369, 0.5821], ["N", 0.4978, 0.3354, 0.5815], ["N", 0.6657, 0.6695, 0.5826], ["N", 0.8353, 0.0046, 0.5825], ["N", 0.6698, 0.1711, 0.5817], ["N", 0.8361, 0.5073, 0.5813], ["N", 0.9978, 0.8381, 0.5826], ["N", 0.0015, 0.3377, 0.5827], ["Ga", 0.1667, 0.6665, 0.5414], ["Ga", 0.3323, 0.9999, 0.5419], ["Ga", 0.1669, 0.1663, 0.5417], ["Ga", 0.333, 0.5006, 0.5412], ["Ga", 0.4997, 0.8333, 0.5409], ["Ga", 0.4989, 0.3333, 0.5407], ["Ga", 0.6668, 0.6666, 0.541], ["Ga", 0.8343, 0.0008, 0.5411], ["Ga", 0.6674, 0.1671, 0.5405], ["Ga", 0.8347, 0.5017, 0.5407], ["Ga", 0.9998, 0.8342, 0.5413], ["Ga", 0.0004, 0.3344, 0.5412], ["N", 0.0, 0.5, 0.5274], ["N", 0.1667, 0.8333, 0.5274], ["N", 0.0, 0.0, 0.5274], ["N", 0.1667, 0.3333, 0.5274], ["N", 0.3333, 0.6667, 0.5274], ["N", 0.3333, 0.1667, 0.5274], ["N", 0.5, 0.5, 0.5274], ["N", 0.6667, 0.8333, 0.5274], ["N", 0.5, 0.0, 0.5274], ["N", 0.6667, 0.3333, 0.5274], ["N", 0.8333, 0.6667, 0.5274], ["N", 0.8333, 0.1667, 0.5274], ["Ga", 0.0, 0.5, 0.4859], ["Ga", 0.1667, 0.8333, 0.4859], ["Ga", 0.0, 0.0, 0.4859], ["Ga", 0.1667, 0.3333, 0.4859], ["Ga", 0.3333, 0.6667, 0.4859], ["Ga", 0.3333, 0.1667, 0.4859], ["Ga", 0.5, 0.5, 0.4859], ["Ga", 0.6667, 0.8333, 0.4859], ["Ga", 0.5, 0.0, 0.4859], ["Ga", 0.6667, 0.3333, 0.4859], ["Ga", 0.8333, 0.6667, 0.4859], ["Ga", 0.8333, 0.1667, 0.4859], ["N", 0.1667, 0.6667, 0.4723], ["N", 0.3333, 1.0, 0.4723], ["N", 0.1667, 0.1667, 0.4723], ["N", 0.3333, 0.5, 0.4723], ["N", 0.5, 0.8333, 0.4723], ["N", 0.5, 0.3333, 0.4723], ["N", 0.6667, 0.6667, 0.4723], ["N", 0.8333, 1.0, 0.4723], ["N", 0.6667, 0.1667, 0.4723], ["N", 0.8333, 0.5, 0.4723], ["N", 0.0, 0.8333, 0.4723], ["N", 1.0, 0.3333, 0.4723], ["Ga", 0.1667, 0.6667, 0.4307], ["Ga", 0.3333, 1.0, 0.4307], ["Ga", 0.1667, 0.1667, 0.4307], ["Ga", 0.3333, 0.5, 0.4307], ["Ga", 0.5, 0.8333, 0.4307], ["Ga", 0.5, 0.3333, 0.4307], ["Ga", 0.6667, 0.6667, 0.4307], ["Ga", 0.8333, 1.0, 0.4307], ["Ga", 0.6667, 0.1667, 0.4307], ["Ga", 0.8333, 0.5, 0.4307], ["Ga", 0.0, 0.8333, 0.4307], ["Ga", 1.0, 0.3333, 0.4307], ["N", 0.0, 0.5, 0.4171], ["N", 0.1667, 0.8333, 0.4171], ["N", 0.0, 0.0, 0.4171], ["N", 0.1667, 0.3333, 0.4171], ["N", 0.3333, 0.6667, 0.4171], ["N", 0.3333, 0.1667, 0.4171], ["N", 0.5, 0.5, 0.4171], ["N", 0.6667, 0.8333, 0.4171], ["N", 0.5, 0.0, 0.4171], ["N", 0.6667, 0.3333, 0.4171], ["N", 0.8333, 0.6667, 0.4171], ["N", 0.8333, 0.1667, 0.4171], ["Ga", 0.0, 0.5, 0.3755], ["Ga", 0.1667, 0.8333, 0.3755], ["Ga", 0.0, 0.0, 0.3755], ["Ga", 0.1667, 0.3333, 0.3755], ["Ga", 0.3333, 0.6667, 0.3755], ["Ga", 0.3333, 0.1667, 0.3755], ["Ga", 0.5, 0.5, 0.3755], ["Ga", 0.6667, 0.8333, 0.3755], ["Ga", 0.5, 0.0, 0.3755], ["Ga", 0.6667, 0.3333, 0.3755], ["Ga", 0.8333, 0.6667, 0.3755], ["Ga", 0.8333, 0.1667, 0.3755], ["N", 0.1667, 0.6667, 0.3619], ["N", 0.3333, 1.0, 0.3619], ["N", 0.1667, 0.1667, 0.3619], ["N", 0.3333, 0.5, 0.3619], ["N", 0.5, 0.8333, 0.3619], ["N", 0.5, 0.3333, 0.3619], ["N", 0.6667, 0.6667, 0.3619], ["N", 0.8333, 1.0, 0.3619], ["N", 0.6667, 0.1667, 0.3619], ["N", 0.8333, 0.5, 0.3619], ["N", 0.0, 0.8333, 0.3619], ["N", 1.0, 0.3333, 0.3619], ["H", 0.3333, 1.0, 0.3402], ["H", 0.1667, 0.1667, 0.3402], ["H", 0.3333, 0.5, 0.3402], ["H", 0.5, 0.8333, 0.3402], ["H", 0.6667, 0.6667, 0.3402], ["H", 0.6667, 0.1667, 0.3402], ["H", 0.8333, 0.5, 0.3402], ["H", 0.0, 0.8333, 0.3402], ["H", 1.0, 0.3333, 0.3402], ["Ga", 0.0005, 0.4943, 0.0014], ["Ga", 0.1705, 0.8338, 0.9991], ["Ga", 0.9968, 0.9951, 0.0005], ["Ga", 0.1673, 0.328, 0.0008], ["Ga", 0.3276, 0.6613, 0.0003], ["Ga", 0.3378, 0.1642, 0.9994], ["Ga", 0.5, 0.495, 0.0007], ["Ga", 0.6645, 0.8285, 0.9995], ["Ga", 0.5019, 0.9998, 0.9992], ["Ga", 0.6694, 0.3335, 0.002], ["Ga", 0.8372, 0.6595, 0.9985], ["Ga", 0.8328, 0.1626, 0.0005], ["N", 0.1647, 0.6648, 0.0136], ["N", 0.3356, 0.999, 0.0137], ["N", 0.1683, 0.1613, 0.013], ["N", 0.3323, 0.4972, 0.0139], ["N", 0.4955, 0.8299, 0.0131], ["N", 0.5005, 0.3307, 0.0144], ["N", 0.67, 0.6618, 0.0127], ["N", 0.8306, 0.9944, 0.0141], ["N", 0.6667, 0.1644, 0.0138], ["N", 0.8365, 0.4971, 0.0147], ["N", 0.001, 0.8302, 0.0127], ["N", 0.0018, 0.3285, 0.0144], ["Ga", 0.1666, 0.6669, 0.0551], ["Ga", 0.3338, 0.0001, 0.0549], ["Ga", 0.1672, 0.1658, 0.0549], ["Ga", 0.3332, 0.4999, 0.0553], ["Ga", 0.4995, 0.8332, 0.0547], ["Ga", 0.4998, 0.3329, 0.0555], ["Ga", 0.6678, 0.6663, 0.0545], ["Ga", 0.8328, 0.9991, 0.0552], ["Ga", 0.6665, 0.166, 0.0551], ["Ga", 0.8339, 0.5002, 0.0556], ["Ga", 0.0001, 0.8326, 0.0545], ["Ga", 0.0002, 0.3326, 0.0554], ["N", 0.0, 0.5, 0.0688], ["N", 0.1667, 0.8333, 0.0688], ["N", 0.0, 0.0, 0.0688], ["N", 0.1667, 0.3333, 0.0688], ["N", 0.3333, 0.6667, 0.0688], ["N", 0.3333, 0.1667, 0.0688], ["N", 0.5, 0.5, 0.0688], ["N", 0.6667, 0.8333, 0.0688], ["N", 0.5, 0.0, 0.0688], ["N", 0.6667, 0.3333, 0.0688], ["N", 0.8333, 0.6667, 0.0688], ["N", 0.8333, 0.1667, 0.0688], ["Ga", 0.0, 0.5, 0.1104], ["Ga", 0.1667, 0.8333, 0.1104], ["Ga", 0.0, 0.0, 0.1104], ["Ga", 0.1667, 0.3333, 0.1104], ["Ga", 0.3333, 0.6667, 0.1104], ["Ga", 0.3333, 0.1667, 0.1104], ["Ga", 0.5, 0.5, 0.1104], ["Ga", 0.6667, 0.8333, 0.1104], ["Ga", 0.5, 0.0, 0.1104], ["Ga", 0.6667, 0.3333, 0.1104], ["Ga", 0.8333, 0.6667, 0.1104], ["Ga", 0.8333, 0.1667, 0.1104], ["N", 0.1667, 0.6667, 0.124], ["N", 0.3333, 1.0, 0.124], ["N", 0.1667, 0.1667, 0.124], ["N", 0.3333, 0.5, 0.124], ["N", 0.5, 0.8333, 0.124], ["N", 0.5, 0.3333, 0.124], ["N", 0.6667, 0.6667, 0.124], ["N", 0.8333, 1.0, 0.124], ["N", 0.6667, 0.1667, 0.124], ["N", 0.8333, 0.5, 0.124], ["N", 0.0, 0.8333, 0.124], ["N", 1.0, 0.3333, 0.124], ["Ga", 0.1667, 0.6667, 0.1656], ["Ga", 0.3333, 1.0, 0.1656], ["Ga", 0.1667, 0.1667, 0.1656], ["Ga", 0.3333, 0.5, 0.1656], ["Ga", 0.5, 0.8333, 0.1656], ["Ga", 0.5, 0.3333, 0.1656], ["Ga", 0.6667, 0.6667, 0.1656], ["Ga", 0.8333, 1.0, 0.1656], ["Ga", 0.6667, 0.1667, 0.1656], ["Ga", 0.8333, 0.5, 0.1656], ["Ga", 0.0, 0.8333, 0.1656], ["Ga", 1.0, 0.3333, 0.1656], ["N", 0.0, 0.5, 0.1792], ["N", 0.1667, 0.8333, 0.1792], ["N", 0.0, 0.0, 0.1792], ["N", 0.1667, 0.3333, 0.1792], ["N", 0.3333, 0.6667, 0.1792], ["N", 0.3333, 0.1667, 0.1792], ["N", 0.5, 0.5, 0.1792], ["N", 0.6667, 0.8333, 0.1792], ["N", 0.5, 0.0, 0.1792], ["N", 0.6667, 0.3333, 0.1792], ["N", 0.8333, 0.6667, 0.1792], ["N", 0.8333, 0.1667, 0.1792], ["Ga", 0.0, 0.5, 0.2208], ["Ga", 0.1667, 0.8333, 0.2208], ["Ga", 0.0, 0.0, 0.2208], ["Ga", 0.1667, 0.3333, 0.2208], ["Ga", 0.3333, 0.6667, 0.2208], ["Ga", 0.3333, 0.1667, 0.2208], ["Ga", 0.5, 0.5, 0.2208], ["Ga", 0.6667, 0.8333, 0.2208], ["Ga", 0.5, 0.0, 0.2208], ["Ga", 0.6667, 0.3333, 0.2208], ["Ga", 0.8333, 0.6667, 0.2208], ["Ga", 0.8333, 0.1667, 0.2208], ["N", 0.1667, 0.6667, 0.2344], ["N", 0.3333, 1.0, 0.2344], ["N", 0.1667, 0.1667, 0.2344], ["N", 0.3333, 0.5, 0.2344], ["N", 0.5, 0.8333, 0.2344], ["N", 0.5, 0.3333, 0.2344], ["N", 0.6667, 0.6667, 0.2344], ["N", 0.8333, 1.0, 0.2344], ["N", 0.6667, 0.1667, 0.2344], ["N", 0.8333, 0.5, 0.2344], ["N", 0.0, 0.8333, 0.2344], ["N", 1.0, 0.3333, 0.2344], ["H", 0.3333, 1.0, 0.256], ["H", 0.1667, 0.1667, 0.256], ["H", 0.3333, 0.5, 0.256], ["H", 0.5, 0.8333, 0.256], ["H", 0.6667, 0.6667, 0.256], ["H", 0.6667, 0.1667, 0.256], ["H", 0.8333, 0.5, 0.256], ["H", 0.0, 0.8333, 0.256], ["H", 1.0, 0.3333, 0.256], ["O", 0.8363, 0.5935, 0.9025], ["Sn", 0.4908, 0.7963, 0.8344], ["O", 0.0255, 0.5089, 0.9073], ["Sn", 0.5257, 0.6207, 0.7825], ["O", 0.8706, 0.6443, 0.9602], ["O", 0.2923, 0.719, 0.8479], ["O", 0.4139, 0.067, 0.7684], ["O", 0.3631, 0.1943, 0.6366], ["O", 0.1586, 0.3085, 0.9606], ["O", 0.8485, 0.441, 0.781], ["Sn", 0.6746, 0.0245, 0.6577], ["O", 0.5214, 0.9073, 0.7623], ["O", 0.4555, 0.795, 0.9164], ["O", 0.6983, 0.3229, 0.8592], ["O", 0.3436, 0.2443, 0.8562], ["O", 0.9869, 0.0126, 0.6377], ["Sn", 0.0093, 0.2024, 0.6632], ["O", 0.8352, 0.688, 0.6355], ["O", 0.1686, 0.3254, 0.6351], ["O", 0.9199, 0.6347, 0.7401], ["O", 0.9516, 0.8342, 0.7958], ["Sn", 0.8929, 0.639, 0.7843], ["Sn", 0.4842, 0.6493, 0.9414], ["O", 0.4978, 0.0206, 0.9596], ["Sn", 0.9459, 0.1187, 0.9385], ["O", 0.6304, 0.6851, 0.9115], ["Sn", 0.3239, 0.3072, 0.9348], ["La", 0.2694, 0.1504, 0.7227], ["Sn", 0.5501, 0.2068, 0.9359], ["La", 0.9926, 0.8278, 0.9278], ["O", 0.3635, 0.5129, 0.6826], ["O", 0.8222, 0.0212, 0.9037], ["Sn", 0.6088, 0.095, 0.7837], ["O", 0.598, 0.9649, 0.863], ["La", 0.6694, 0.5744, 0.723], ["O", 0.9552, 0.7779, 0.6859], ["La", 0.8853, 0.2814, 0.879], ["O", 0.9791, 0.8793, 0.876], ["O", 0.7896, 0.2007, 0.8083], ["O", 0.9813, 0.9878, 0.9608], ["O", 0.3032, 0.6386, 0.9599], ["O", 0.1752, 0.209, 0.6838], ["Sn", 0.8483, 0.8465, 0.6615], ["Sn", 0.2365, 0.2966, 0.8262], ["O", 0.8284, 0.5894, 0.8275], ["O", 0.468, 0.4798, 0.9619], ["O", 0.579, 0.2484, 0.8067], ["O", 0.9992, 0.4724, 0.9621], ["La", 0.8599, 0.3632, 0.7207], ["O", 0.6909, 0.5936, 0.7725], ["O", 0.1317, 0.6965, 0.7987], ["O", 0.6313, 0.794, 0.8059], ["O", 0.0037, 0.3377, 0.6902], ["O", 0.5216, 0.8558, 0.6811], ["Sn", 0.7911, 0.3865, 0.8213], ["La", 0.6305, 0.5148, 0.8784], ["O", 0.1679, 0.1257, 0.9142], ["Sn", 0.5001, 0.677, 0.6585], ["O", 0.0467, 0.4054, 0.7481], ["O", 0.8329, 0.0171, 0.6811], ["O", 0.4756, 0.3261, 0.6868], ["La", 0.8561, 0.904, 0.833], ["Sn", 0.9563, 0.6233, 0.659], ["O", 0.238, 0.1681, 0.7956], ["O", 0.1055, 0.6488, 0.6902], ["O", 0.8056, 0.8374, 0.7381], ["Sn", 0.6359, 0.8588, 0.8944], ["O", 0.3216, 0.4804, 0.9177], ["Sn", 0.3386, 0.3404, 0.6584], ["O", 0.6859, 0.3803, 0.6301], ["La", 0.4702, 0.0999, 0.8559], ["La", 0.2273, 0.5345, 0.7195], ["O", 0.6356, 0.8096, 0.9618], ["Sn", 0.095, 0.783, 0.7195], ["Sn", 0.3409, 0.8818, 0.932], ["O", 0.8267, 0.1576, 0.9622], ["O", 0.4878, 0.511, 0.6347], ["Sn", 0.1424, 0.4669, 0.9347], ["O", 0.9827, 0.4935, 0.6353], ["O", 0.4633, 0.9487, 0.8134], ["O", 0.6689, 0.7159, 0.6832], ["O", 0.233, 0.9599, 0.854], ["O", 0.1171, 0.9337, 0.7464], ["O", 0.7835, 0.4753, 0.6854], ["O", 0.4758, 0.3377, 0.7445], ["Sn", 0.4356, 0.2631, 0.7834], ["O", 0.4406, 0.0569, 0.9071], ["O", 0.8935, 0.0419, 0.792], ["Sn", 0.1611, 0.0737, 0.8727], ["O", 0.9895, 0.4646, 0.8415], ["O", 0.4378, 0.4349, 0.803], ["O", 0.4983, 0.3394, 0.9129], ["O", 0.6814, 0.3573, 0.963], ["O", 0.2556, 0.9576, 0.6999], ["O", 0.6729, 0.8472, 0.6351], ["Sn", 0.1784, 0.5472, 0.8202], ["Sn", 0.9673, 0.9605, 0.7629], ["O", 0.6189, 0.7413, 0.859], ["O", 0.0486, 0.1529, 0.7459], ["O", 0.526, 0.0284, 0.6339], ["O", 0.1877, 0.849, 0.9602], ["O", 0.3687, 0.1852, 0.9601], ["O", 0.7411, 0.2898, 0.9152], ["O", 0.2397, 0.7448, 0.7402], ["O", 0.7621, 0.1553, 0.7516], ["O", 0.3602, 0.6635, 0.7954], ["O", 0.2681, 0.4675, 0.8456], ["La", 0.6557, 0.906, 0.7262], ["O", 0.4916, 0.6397, 0.7411], ["Sn", 0.3216, 0.8321, 0.7781], ["Sn", 0.8549, 0.4803, 0.9351], ["Sn", 0.6184, 0.3036, 0.6663], ["O", 0.0331, 0.2811, 0.9131], ["O", 0.0571, 0.1386, 0.8472], ["O", 0.3583, 0.6991, 0.6356], ["Sn", 0.9564, 0.2333, 0.7746], ["La", 0.3183, 0.8792, 0.6623], ["O", 0.1138, 0.3554, 0.8008], ["La", 0.0782, 0.7175, 0.8634], ["O", 0.125, 0.7954, 0.635], ["O", 0.176, 0.8055, 0.9064], ["O", 0.8429, 0.1698, 0.6355], ["O", 0.6587, 0.1642, 0.6849]]}, "structure_after_r2scan": {"lattice_angstrom": [[9.567, 5.524, 0.0], [-9.567, 5.524, 0.0], [0.0, 0.0, 47.058]], "sites_fractional": [["Ga", 0.9986, 0.503, 0.5973], ["Ga", 0.158, 0.8282, 0.5964], ["Ga", 0.0012, 0.0044, 0.5979], ["Ga", 0.1671, 0.3364, 0.5958], ["Ga", 0.3339, 0.6703, 0.5967], ["Ga", 0.3365, 0.1712, 0.5978], ["Ga", 0.5003, 0.5019, 0.5953], ["Ga", 0.6685, 0.8385, 0.5946], ["Ga", 0.5039, 0.0054, 0.5947], ["Ga", 0.6683, 0.3388, 0.5934], ["Ga", 0.8319, 0.669, 0.5961], ["Ga", 0.8368, 0.1729, 0.5956], ["N", 0.1673, 0.6675, 0.5826], ["N", 0.3309, 0.9997, 0.5842], ["N", 0.1677, 0.1681, 0.5834], ["N", 0.3331, 0.5032, 0.5827], ["N", 0.5017, 0.8372, 0.5821], ["N", 0.4988, 0.336, 0.5816], ["N", 0.6662, 0.6699, 0.5827], ["N", 0.836, 0.0048, 0.5826], ["N", 0.6705, 0.1715, 0.5818], ["N", 0.8364, 0.5074, 0.5815], ["N", 0.9977, 0.8379, 0.5828], ["N", 0.0017, 0.3378, 0.5828], ["Ga", 0.1667, 0.6664, 0.5414], ["Ga", 0.3324, 0.9999, 0.5418], ["Ga", 0.1667, 0.1664, 0.5417], ["Ga", 0.333, 0.5005, 0.5412], ["Ga", 0.4998, 0.8334, 0.5408], ["Ga", 0.4992, 0.3334, 0.5407], ["Ga", 0.6669, 0.6667, 0.541], ["Ga", 0.8344, 0.0008, 0.5411], ["Ga", 0.6676, 0.1673, 0.5405], ["Ga", 0.8347, 0.5018, 0.5407], ["Ga", 0.9996, 0.8343, 0.5414], ["Ga", 0.0005, 0.3345, 0.5413], ["N", 0.0, 0.5, 0.5274], ["N", 0.1667, 0.8333, 0.5274], ["N", 0.0, 0.0, 0.5274], ["N", 0.1667, 0.3333, 0.5274], ["N", 0.3333, 0.6667, 0.5274], ["N", 0.3333, 0.1667, 0.5274], ["N", 0.5, 0.5, 0.5274], ["N", 0.6667, 0.8333, 0.5274], ["N", 0.5, 0.0, 0.5274], ["N", 0.6667, 0.3333, 0.5274], ["N", 0.8333, 0.6667, 0.5274], ["N", 0.8333, 0.1667, 0.5274], ["Ga", 0.0, 0.5, 0.4859], ["Ga", 0.1667, 0.8333, 0.4859], ["Ga", 0.0, 0.0, 0.4859], ["Ga", 0.1667, 0.3333, 0.4859], ["Ga", 0.3333, 0.6667, 0.4859], ["Ga", 0.3333, 0.1667, 0.4859], ["Ga", 0.5, 0.5, 0.4859], ["Ga", 0.6667, 0.8333, 0.4859], ["Ga", 0.5, 0.0, 0.4859], ["Ga", 0.6667, 0.3333, 0.4859], ["Ga", 0.8333, 0.6667, 0.4859], ["Ga", 0.8333, 0.1667, 0.4859], ["N", 0.1667, 0.6667, 0.4723], ["N", 0.3333, 1.0, 0.4723], ["N", 0.1667, 0.1667, 0.4723], ["N", 0.3333, 0.5, 0.4723], ["N", 0.5, 0.8333, 0.4723], ["N", 0.5, 0.3333, 0.4723], ["N", 0.6667, 0.6667, 0.4723], ["N", 0.8333, 1.0, 0.4723], ["N", 0.6667, 0.1667, 0.4723], ["N", 0.8333, 0.5, 0.4723], ["N", 0.0, 0.8333, 0.4723], ["N", 1.0, 0.3333, 0.4723], ["Ga", 0.1667, 0.6667, 0.4307], ["Ga", 0.3333, 1.0, 0.4307], ["Ga", 0.1667, 0.1667, 0.4307], ["Ga", 0.3333, 0.5, 0.4307], ["Ga", 0.5, 0.8333, 0.4307], ["Ga", 0.5, 0.3333, 0.4307], ["Ga", 0.6667, 0.6667, 0.4307], ["Ga", 0.8333, 1.0, 0.4307], ["Ga", 0.6667, 0.1667, 0.4307], ["Ga", 0.8333, 0.5, 0.4307], ["Ga", 0.0, 0.8333, 0.4307], ["Ga", 1.0, 0.3333, 0.4307], ["N", 0.0, 0.5, 0.4171], ["N", 0.1667, 0.8333, 0.4171], ["N", 0.0, 0.0, 0.4171], ["N", 0.1667, 0.3333, 0.4171], ["N", 0.3333, 0.6667, 0.4171], ["N", 0.3333, 0.1667, 0.4171], ["N", 0.5, 0.5, 0.4171], ["N", 0.6667, 0.8333, 0.4171], ["N", 0.5, 0.0, 0.4171], ["N", 0.6667, 0.3333, 0.4171], ["N", 0.8333, 0.6667, 0.4171], ["N", 0.8333, 0.1667, 0.4171], ["Ga", 0.0, 0.5, 0.3755], ["Ga", 0.1667, 0.8333, 0.3755], ["Ga", 0.0, 0.0, 0.3755], ["Ga", 0.1667, 0.3333, 0.3755], ["Ga", 0.3333, 0.6667, 0.3755], ["Ga", 0.3333, 0.1667, 0.3755], ["Ga", 0.5, 0.5, 0.3755], ["Ga", 0.6667, 0.8333, 0.3755], ["Ga", 0.5, 0.0, 0.3755], ["Ga", 0.6667, 0.3333, 0.3755], ["Ga", 0.8333, 0.6667, 0.3755], ["Ga", 0.8333, 0.1667, 0.3755], ["N", 0.1667, 0.6667, 0.3619], ["N", 0.3333, 1.0, 0.3619], ["N", 0.1667, 0.1667, 0.3619], ["N", 0.3333, 0.5, 0.3619], ["N", 0.5, 0.8333, 0.3619], ["N", 0.5, 0.3333, 0.3619], ["N", 0.6667, 0.6667, 0.3619], ["N", 0.8333, 1.0, 0.3619], ["N", 0.6667, 0.1667, 0.3619], ["N", 0.8333, 0.5, 0.3619], ["N", 0.0, 0.8333, 0.3619], ["N", 1.0, 0.3333, 0.3619], ["H", 0.3333, 1.0, 0.3402], ["H", 0.1667, 0.1667, 0.3402], ["H", 0.3333, 0.5, 0.3402], ["H", 0.5, 0.8333, 0.3402], ["H", 0.6667, 0.6667, 0.3402], ["H", 0.6667, 0.1667, 0.3402], ["H", 0.8333, 0.5, 0.3402], ["H", 0.0, 0.8333, 0.3402], ["H", 1.0, 0.3333, 0.3402], ["Ga", 0.9991, 0.4944, 0.0013], ["Ga", 0.1694, 0.8341, 0.9992], ["Ga", 0.9956, 0.9955, 0.0007], ["Ga", 0.1658, 0.3281, 0.0008], ["Ga", 0.3265, 0.6619, 0.0004], ["Ga", 0.3364, 0.1643, 0.9996], ["Ga", 0.4986, 0.4952, 0.0008], ["Ga", 0.6631, 0.8286, 0.9997], ["Ga", 0.5006, 0.0001, 0.9993], ["Ga", 0.6682, 0.334, 0.0019], ["Ga", 0.836, 0.6598, 0.9985], ["Ga", 0.8316, 0.1626, 0.0003], ["N", 0.1635, 0.6647, 0.0136], ["N", 0.3347, 0.9995, 0.0138], ["N", 0.1672, 0.1618, 0.013], ["N", 0.331, 0.4975, 0.0139], ["N", 0.4944, 0.8304, 0.0131], ["N", 0.4995, 0.3309, 0.0144], ["N", 0.6689, 0.6618, 0.0128], ["N", 0.8295, 0.9945, 0.0141], ["N", 0.6659, 0.1648, 0.0137], ["N", 0.8356, 0.4973, 0.0146], ["N", 1.0, 0.8304, 0.0127], ["N", 0.0007, 0.3287, 0.0142], ["Ga", 0.1664, 0.6669, 0.0551], ["Ga", 0.3338, 0.0001, 0.0549], ["Ga", 0.1671, 0.166, 0.0549], ["Ga", 0.333, 0.4999, 0.0553], ["Ga", 0.4992, 0.8334, 0.0547], ["Ga", 0.4997, 0.333, 0.0554], ["Ga", 0.6676, 0.6662, 0.0545], ["Ga", 0.8326, 0.9992, 0.0552], ["Ga", 0.6663, 0.166, 0.0551], ["Ga", 0.8338, 0.5003, 0.0556], ["Ga", 1.0, 0.8326, 0.0545], ["Ga", 0.0001, 0.3326, 0.0554], ["N", 0.0, 0.5, 0.0688], ["N", 0.1667, 0.8333, 0.0688], ["N", 0.0, 0.0, 0.0688], ["N", 0.1667, 0.3333, 0.0688], ["N", 0.3333, 0.6667, 0.0688], ["N", 0.3333, 0.1667, 0.0688], ["N", 0.5, 0.5, 0.0688], ["N", 0.6667, 0.8333, 0.0688], ["N", 0.5, 0.0, 0.0688], ["N", 0.6667, 0.3333, 0.0688], ["N", 0.8333, 0.6667, 0.0688], ["N", 0.8333, 0.1667, 0.0688], ["Ga", 0.0, 0.5, 0.1104], ["Ga", 0.1667, 0.8333, 0.1104], ["Ga", 0.0, 0.0, 0.1104], ["Ga", 0.1667, 0.3333, 0.1104], ["Ga", 0.3333, 0.6667, 0.1104], ["Ga", 0.3333, 0.1667, 0.1104], ["Ga", 0.5, 0.5, 0.1104], ["Ga", 0.6667, 0.8333, 0.1104], ["Ga", 0.5, 0.0, 0.1104], ["Ga", 0.6667, 0.3333, 0.1104], ["Ga", 0.8333, 0.6667, 0.1104], ["Ga", 0.8333, 0.1667, 0.1104], ["N", 0.1667, 0.6667, 0.124], ["N", 0.3333, 1.0, 0.124], ["N", 0.1667, 0.1667, 0.124], ["N", 0.3333, 0.5, 0.124], ["N", 0.5, 0.8333, 0.124], ["N", 0.5, 0.3333, 0.124], ["N", 0.6667, 0.6667, 0.124], ["N", 0.8333, 1.0, 0.124], ["N", 0.6667, 0.1667, 0.124], ["N", 0.8333, 0.5, 0.124], ["N", 0.0, 0.8333, 0.124], ["N", 1.0, 0.3333, 0.124], ["Ga", 0.1667, 0.6667, 0.1656], ["Ga", 0.3333, 1.0, 0.1656], ["Ga", 0.1667, 0.1667, 0.1656], ["Ga", 0.3333, 0.5, 0.1656], ["Ga", 0.5, 0.8333, 0.1656], ["Ga", 0.5, 0.3333, 0.1656], ["Ga", 0.6667, 0.6667, 0.1656], ["Ga", 0.8333, 1.0, 0.1656], ["Ga", 0.6667, 0.1667, 0.1656], ["Ga", 0.8333, 0.5, 0.1656], ["Ga", 0.0, 0.8333, 0.1656], ["Ga", 1.0, 0.3333, 0.1656], ["N", 0.0, 0.5, 0.1792], ["N", 0.1667, 0.8333, 0.1792], ["N", 0.0, 0.0, 0.1792], ["N", 0.1667, 0.3333, 0.1792], ["N", 0.3333, 0.6667, 0.1792], ["N", 0.3333, 0.1667, 0.1792], ["N", 0.5, 0.5, 0.1792], ["N", 0.6667, 0.8333, 0.1792], ["N", 0.5, 0.0, 0.1792], ["N", 0.6667, 0.3333, 0.1792], ["N", 0.8333, 0.6667, 0.1792], ["N", 0.8333, 0.1667, 0.1792], ["Ga", 0.0, 0.5, 0.2208], ["Ga", 0.1667, 0.8333, 0.2208], ["Ga", 0.0, 0.0, 0.2208], ["Ga", 0.1667, 0.3333, 0.2208], ["Ga", 0.3333, 0.6667, 0.2208], ["Ga", 0.3333, 0.1667, 0.2208], ["Ga", 0.5, 0.5, 0.2208], ["Ga", 0.6667, 0.8333, 0.2208], ["Ga", 0.5, 0.0, 0.2208], ["Ga", 0.6667, 0.3333, 0.2208], ["Ga", 0.8333, 0.6667, 0.2208], ["Ga", 0.8333, 0.1667, 0.2208], ["N", 0.1667, 0.6667, 0.2344], ["N", 0.3333, 1.0, 0.2344], ["N", 0.1667, 0.1667, 0.2344], ["N", 0.3333, 0.5, 0.2344], ["N", 0.5, 0.8333, 0.2344], ["N", 0.5, 0.3333, 0.2344], ["N", 0.6667, 0.6667, 0.2344], ["N", 0.8333, 1.0, 0.2344], ["N", 0.6667, 0.1667, 0.2344], ["N", 0.8333, 0.5, 0.2344], ["N", 0.0, 0.8333, 0.2344], ["N", 1.0, 0.3333, 0.2344], ["H", 0.3333, 1.0, 0.256], ["H", 0.1667, 0.1667, 0.256], ["H", 0.3333, 0.5, 0.256], ["H", 0.5, 0.8333, 0.256], ["H", 0.6667, 0.6667, 0.256], ["H", 0.6667, 0.1667, 0.256], ["H", 0.8333, 0.5, 0.256], ["H", 0.0, 0.8333, 0.256], ["H", 1.0, 0.3333, 0.256], ["O", 0.8327, 0.5924, 0.9027], ["Sn", 0.4918, 0.7952, 0.8349], ["O", 0.0228, 0.5094, 0.907], ["Sn", 0.5265, 0.6205, 0.7826], ["O", 0.8689, 0.6435, 0.9602], ["O", 0.2934, 0.7176, 0.8483], ["O", 0.4147, 0.0655, 0.7689], ["O", 0.3621, 0.1953, 0.6365], ["O", 0.1571, 0.3091, 0.9605], ["O", 0.8466, 0.4395, 0.7804], ["Sn", 0.6753, 0.0254, 0.6577], ["O", 0.5231, 0.9067, 0.763], ["O", 0.4565, 0.7975, 0.9163], ["O", 0.6978, 0.3222, 0.859], ["O", 0.3437, 0.2444, 0.8567], ["O", 0.9877, 0.0125, 0.638], ["Sn", 0.009, 0.2023, 0.6635], ["O", 0.8351, 0.6878, 0.6358], ["O", 0.1678, 0.3254, 0.6354], ["O", 0.9214, 0.6352, 0.74], ["O", 0.9544, 0.8341, 0.7955], ["Sn", 0.8941, 0.6384, 0.7842], ["Sn", 0.4813, 0.6495, 0.9414], ["O", 0.4956, 0.0206, 0.9597], ["Sn", 0.9499, 0.1208, 0.9384], ["O", 0.6278, 0.6847, 0.9119], ["Sn", 0.3221, 0.3082, 0.9349], ["La", 0.2705, 0.152, 0.7228], ["Sn", 0.5469, 0.2058, 0.9359], ["La", 0.9902, 0.8275, 0.9278], ["O", 0.3632, 0.5136, 0.6825], ["O", 0.8235, 0.0201, 0.9042], ["Sn", 0.6099, 0.0941, 0.7841], ["O", 0.6009, 0.9654, 0.8633], ["La", 0.6732, 0.5773, 0.7229], ["O", 0.9549, 0.7787, 0.6861], ["La", 0.8816, 0.2786, 0.8787], ["O", 0.9795, 0.8788, 0.876], ["O", 0.7902, 0.2003, 0.8086], ["O", 0.9797, 0.9866, 0.961], ["O", 0.301, 0.6399, 0.9598], ["O", 0.1763, 0.2106, 0.6839], ["Sn", 0.8478, 0.8461, 0.6615], ["Sn", 0.2376, 0.2963, 0.8264], ["O", 0.8315, 0.5894, 0.8272], ["O", 0.4655, 0.4803, 0.962], ["O", 0.5812, 0.25, 0.8066], ["O", 0.9972, 0.4721, 0.9619], ["La", 0.8582, 0.3624, 0.7215], ["O", 0.6929, 0.5953, 0.7729], ["O", 0.1335, 0.6953, 0.7989], ["O", 0.631, 0.7916, 0.8065], ["O", 0.0028, 0.3369, 0.6906], ["O", 0.5208, 0.8559, 0.6809], ["Sn", 0.7922, 0.3862, 0.8211], ["La", 0.6278, 0.5133, 0.8788], ["O", 0.1655, 0.1274, 0.9144], ["Sn", 0.4996, 0.6776, 0.6584], ["O", 0.0475, 0.405, 0.7484], ["O", 0.8333, 0.0171, 0.6813], ["O", 0.4779, 0.3296, 0.6867], ["La", 0.8578, 0.9019, 0.8329], ["Sn", 0.9583, 0.6248, 0.6591], ["O", 0.2388, 0.1663, 0.7962], ["O", 0.1074, 0.6512, 0.6902], ["O", 0.8068, 0.8389, 0.738], ["Sn", 0.6376, 0.8591, 0.8948], ["O", 0.3192, 0.4811, 0.9176], ["Sn", 0.339, 0.3412, 0.6583], ["O", 0.6885, 0.3808, 0.6304], ["La", 0.4696, 0.098, 0.8561], ["La", 0.2261, 0.5347, 0.7188], ["O", 0.6324, 0.8077, 0.9621], ["Sn", 0.0968, 0.7847, 0.7195], ["Sn", 0.3395, 0.8808, 0.9321], ["O", 0.8283, 0.1562, 0.9621], ["O", 0.488, 0.5122, 0.6348], ["Sn", 0.1405, 0.4685, 0.9344], ["O", 0.986, 0.4961, 0.6355], ["O", 0.4649, 0.9472, 0.8139], ["O", 0.6678, 0.7154, 0.6832], ["O", 0.2334, 0.9596, 0.8544], ["O", 0.1188, 0.9343, 0.7465], ["O", 0.7851, 0.4761, 0.6857], ["O", 0.4752, 0.3351, 0.7447], ["Sn", 0.4357, 0.2616, 0.7836], ["O", 0.4368, 0.0558, 0.9072], ["O", 0.8946, 0.0412, 0.792], ["Sn", 0.1613, 0.0743, 0.873], ["O", 0.9903, 0.4623, 0.8413], ["O", 0.4387, 0.434, 0.8026], ["O", 0.4958, 0.3389, 0.9132], ["O", 0.679, 0.3557, 0.9629], ["O", 0.2585, 0.9586, 0.7002], ["O", 0.6737, 0.8473, 0.6353], ["Sn", 0.18, 0.5461, 0.8201], ["Sn", 0.9682, 0.9603, 0.7628], ["O", 0.6195, 0.7407, 0.8595], ["O", 0.0521, 0.1535, 0.7462], ["O", 0.5265, 0.0276, 0.6339], ["O", 0.1868, 0.8492, 0.9604], ["O", 0.3659, 0.1854, 0.9601], ["O", 0.7374, 0.2877, 0.9153], ["O", 0.2401, 0.7451, 0.7405], ["O", 0.7625, 0.1546, 0.7519], ["O", 0.3604, 0.6619, 0.7953], ["O", 0.2718, 0.4685, 0.8454], ["La", 0.6524, 0.9023, 0.7261], ["O", 0.4937, 0.6399, 0.7412], ["Sn", 0.3229, 0.8315, 0.7784], ["Sn", 0.8518, 0.4786, 0.9351], ["Sn", 0.6206, 0.3063, 0.6665], ["O", 0.0312, 0.283, 0.9129], ["O", 0.0573, 0.1389, 0.8475], ["O", 0.3583, 0.6992, 0.6354], ["Sn", 0.9587, 0.2322, 0.7744], ["La", 0.319, 0.8826, 0.6619], ["O", 0.1144, 0.354, 0.8008], ["La", 0.0786, 0.7147, 0.8635], ["O", 0.1261, 0.7971, 0.6351], ["O", 0.1738, 0.8034, 0.9068], ["O", 0.8435, 0.1702, 0.6357], ["O", 0.6588, 0.1649, 0.6848]]}, "definitions": "The barrier for holes is the channel's valence edge less the insulator's, and that for electrons is the insulator's conduction edge less the channel's. By our own rule, the glass's valence edge passes over one filled level for every 20 anions, which in oxides usually puts it 0.2 to 0.7 eV under the highest, and with nitrogen can put it further. Its conduction edge passes over up to as many empty levels that are spread over fewer than ten atoms.", "run_times": ["r²SCAN and HSE06 on the channel's crystal (4 atoms): 11 s on 16 vCPUs (Intel Xeon).", "melt, quench and vibrations of the glass with PET-MAD, 6 runs (114 atoms): 973 to 2,774 s each on 4 vCPUs (AMD EPYC, Intel Xeon).", "r²SCAN relaxation of the glass in the DFT code, 6 runs (114 atoms): 178 to 932 s each on 16 vCPUs (AMD EPYC, Intel Xeon).", "levels of the glass in the DFT code, once with HSE06 and twice with dielectric-dependent PBE0, 6 runs (114 atoms): 423 to 770 s each on 16 vCPUs (AMD EPYC, Intel Xeon).", "melt and quench of the insulator on the channel with PET-MAD, 10 runs (291 atoms): 539 to 1,801 s each on 16 vCPUs (AMD EPYC, Intel Xeon).", "r²SCAN relaxation of the stack in the DFT code, 10 runs (381 atoms): 445 to 989 s each on 16 vCPUs (Intel Xeon)."]}